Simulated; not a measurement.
{"material": "amorphous HfAl₂O₅", "defect": "interstitial C", "method": "These results are calculated by density functional theory, in the hybrid HSE06 unless a key names another functional. The film is modelled by 6 periodic cells, with no surface, which were chosen from 8 for a low energy and a wide gap. First the learned potential PET-MAD-S 1.6 quenched them from the melt at about 70 K/ps, with springs to keep hot anions from pairing. r²SCAN then aged each by keeping whichever of over 100 local disturbances lowered it, and r²SCAN+rVV10 relaxed it to zero stress. Plain r²SCAN then relaxed its atoms once more. Each site is a random hollow of a cell. The film only relaxes about the defect, and isn't melted or annealed with it, so an impurity that was there during growth may be bonded otherwise. The search can move the defect by a bond or more, and to another place at each charge. Our plane-wave PAW DFT code relaxed each charge at fixed volume and spin, first in r²SCAN (500 eV) from distorted starts and from the neighbouring charges' structures, and then in HSE06 (450 eV) from the best of those, at the k-point (¼, ¼, ¼), with Γ too for the band edges. Spin–orbit coupling and zero-point motion are left out. Charged cells have Kumagai and Oba's correction, and vertical levels that of Gake et al., both in our own code, with the film's dielectric constants from perturbation theory in r²SCAN, at Γ in one to three of its cells.", "known_error": "In our tests, mostly on vacancies, H and main-group guests in oxides and nitrides, a site's thermodynamic level in HSE06 moved by 0.05 eV in VASP at the same structures (root mean square), by 0.2 in a cell four times as large, and by 0.2 with 60% more starts, which moved a mean of six sites by 0.1. Most hardly moved, and a few by 1 eV or more. Those starts moved HSE06's vertical levels by 0.4 eV, and formation energies in both HSE06 and r²SCAN by 0.2, apart from two sites in Si₃N₄. Where we compared them, HSE06's gaps of such cells lay from about 1.5 eV under measured ones (SiO₂ and AlN) to about 1 over (Nb₂O₅), so whether a level near an edge is in a real film's gap isn't settled.", "check_against_measurements": "In HSE06, eleven vertical levels in amorphous oxides were 0.9 eV from measured absorption, photoemission and detrapping energies (root mean square), which misses our bar of 0.6, though an absorption also has the attraction that these leave out. The error in a change was 1.2 eV, against 2.1 for predicting none. HSE06's thermodynamic levels in two silicate glasses failed against redox potentials in melts: under 80% of pairs were in order, and changes were worse than predicting none. A melt compensates each charge and these cells don't, and the errors follow the defect's charge, by about 1 eV for each unit.", "definitions": "A level is the Fermi level at which two relaxed charges are equal in energy, whatever barrier lies between them. A vertical level keeps the atoms of its first charge, and has no attraction between electron and hole. Each method's edges are its own highest filled and lowest empty levels of the same cell with nothing added. They can be tail states, and they and the film's own traps can lie on the miscoordinated atoms that a fast quench leaves. U is the level at which a charge gains an electron less that at which it loses one. It is given only at sites where every carrier is on or beside the defect, and the spin on the C changes in both steps with no bond between anions made or broken, so its mean needn't be the difference of the mean levels. A carrier counts as spread if under about half of it lies in a sphere of 15 atoms' volume. So small a cell can't hold a shallow, hydrogen-like state. A state with no unpaired electron is spin-restricted. Each method has its own state of each charge, which is the lowest that it found, except that one with a spread carrier has to be 0.7 eV lower to count, and one with a carrier trapped elsewhere 0.5 eV. Charges that weren't tried can be lower, as the film itself can trap further carriers. A bond is any contact within 0.45 Å of the covalent radii's sum that no third atom bridges at over 80°. Formation energies have the Fermi level at the method's own valence edge, and exchange atoms with graphite. They leave out what the glass itself gained, where undoing the defect shows a gain. If the C held all the change, its formal valence would be the charge. An atom's spin or share is that in its Voronoi cell.", "charges_tried": ["+4", "+3", "+2", "+1", "0", "−1", "−2", "−3", "−4"], "site": "3 of 6", "place_angstrom": [5.27, 4.91, 8.02], "the_host_cells_atoms_by_number_of_bonds_in_r2scan": {"Al": {"4": 9, "5": 15, "6": 4}, "Hf": {"6": 4, "7": 8, "8": 2}, "O": {"2": 1, "3": 47, "4": 22}}, "structure_before_relaxing_made_from_the_r2scan_host": {"lattice_angstrom": [[10.481, 0.263, -0.038], [0.264, 10.59, -0.136], [-0.039, -0.135, 10.837]], "positions_angstrom": {"Al1": [2.54, 3.18, 4.39], "Al2": [7.61, 3.88, 3.61], "Al3": [4.09, 4.8, 6.17], "Al4": [2.14, 8.14, 10.09], "Al5": [4.67, 5.15, 3.28], "Al6": [9.76, 1.92, 10.57], "Al7": [1.59, 0.49, 8.94], "Al8": [3.72, 10.26, 3.5], "Al9": [9.7, 6.68, 6.04], "Al10": [6.31, 9.16, 2.06], "Al11": [3.95, 3.42, 10.56], "Al12": [9.69, 4.06, 1.84], "Al13": [10.24, 7.91, 8.89], "Al14": [7.59, 6.3, 1.47], "Al15": [4.96, 1.39, 8.42], "Al16": [0.6, 8.87, 3.81], "Al17": [2.54, 2.82, 7.79], "Al18": [7.03, 5.8, 5.54], "Al19": [2.71, 5.88, 8.88], "Al20": [3.35, 7.82, 2.44], "Al21": [9.65, 8.5, 0.91], "Al22": [8.26, 8.24, 3.76], "Al23": [1.1, 8.61, 6.72], "Al24": [0.82, 0.79, 4.53], "Al25": [1.73, 5.48, 1.15], "Al26": [1.81, 6.0, 4.28], "Al27": [3.59, 10.35, 6.35], "Al28": [10.05, 3.88, 5.13], "Hf29": [7.59, 8.49, 7.12], "Hf30": [4.67, 6.72, 10.85], "Hf31": [1.92, 1.95, 1.38], "Hf32": [9.55, 1.03, 7.12], "Hf33": [7.17, 3.52, 10.49], "Hf34": [4.58, 7.74, 7.24], "Hf35": [7.5, 0.05, 9.79], "Hf36": [8.48, 0.85, 2.29], "Hf37": [7.74, 6.49, 9.3], "Hf38": [5.11, 1.92, 2.23], "Hf39": [4.42, 10.18, 0.06], "Hf40": [10.28, 4.29, 8.42], "Hf41": [7.05, 3.12, 7.06], "Hf42": [6.4, 0.3, 5.38], "O43": [5.92, 7.19, 5.9], "O44": [7.96, 4.56, 1.71], "O45": [9.86, 8.2, 7.03], "O46": [2.31, 8.97, 3.36], "O47": [3.54, 5.99, 7.27], "O48": [9.78, 6.16, 9.02], "O49": [5.51, 3.45, 0.78], "O50": [1.46, 7.47, 8.39], "O51": [1.8, 4.37, 8.51], "O52": [10.19, 2.38, 1.48], "O53": [0.83, 7.2, 5.14], "O54": [5.82, 8.59, 0.39], "O55": [3.98, 3.45, 3.28], "O56": [5.61, 10.54, 9.31], "O57": [8.08, 6.46, 7.06], "O58": [5.83, 0.27, 1.38], "O59": [9.23, 0.88, 9.25], "O60": [10.29, 5.06, 6.48], "O61": [0.83, 10.07, 7.77], "O62": [8.57, 6.69, 4.64], "O63": [2.51, 3.87, 0.84], "O64": [0.13, 5.12, 1.5], "O65": [9.0, 2.91, 7.6], "O66": [8.76, 10.03, 0.68], "O67": [7.3, 4.57, 8.74], "O68": [1.02, 1.2, 10.51], "O69": [7.99, 1.82, 0.42], "O70": [9.35, 3.62, 10.21], "O71": [10.23, 0.31, 3.19], "O72": [5.78, 4.56, 6.37], "O73": [2.15, 6.3, 10.61], "O74": [7.14, 7.6, 2.54], "O75": [0.38, 8.28, 10.57], "O76": [5.58, 1.7, 6.75], "O77": [7.02, 2.29, 3.01], "O78": [7.91, 10.47, 7.52], "O79": [7.94, 1.5, 5.73], "O80": [4.77, 8.89, 3.0], "O81": [2.9, 8.75, 6.54], "O82": [3.98, 2.82, 8.86], "O83": [4.47, 6.33, 1.99], "O84": [0.94, 2.09, 8.15], "O85": [2.09, 6.49, 2.61], "O86": [7.81, 9.14, 5.25], "O87": [3.59, 5.64, 4.64], "O88": [0.47, 9.8, 5.34], "O89": [3.74, 1.65, 11.16], "O90": [6.23, 7.64, 8.49], "O91": [0.09, 1.95, 5.62], "O92": [8.02, 4.15, 5.43], "O93": [2.73, 9.84, 9.73], "O94": [4.16, 5.06, 9.86], "O95": [9.83, 8.37, 2.75], "O96": [8.5, 8.55, 9.11], "O97": [3.12, 0.86, 7.83], "O98": [5.28, 9.72, 6.41], "O99": [4.96, 0.77, 4.01], "O100": [6.61, 2.11, 9.07], "O101": [3.21, 0.46, 2.07], "O102": [6.57, 5.88, 0.04], "O103": [3.09, 3.32, 6.12], "O104": [1.64, 2.03, 3.42], "O105": [3.3, 8.44, 0.77], "O106": [1.22, 4.37, 4.44], "O107": [2.6, 0.41, 5.05], "O108": [7.59, 10.04, 3.11], "O109": [8.67, 7.14, 0.4], "O110": [3.78, 7.56, 9.22], "O111": [6.33, 5.11, 3.8], "O112": [9.38, 3.67, 3.52], "C113": [5.27, 4.91, 8.02]}}, "gap_in_hse06_ev": 5.73, "gap_in_r2scan_ev": 4.53, "levels": [{"charges": "+4/+3", "above_valence_edge_in_hse06_ev": 2.74, "below_conduction_edge_in_hse06_ev": 2.99, "above_valence_edge_in_r2scan_ev": 1.82}, {"charges": "+3/+2", "above_valence_edge_in_hse06_ev": 2.27, "below_conduction_edge_in_hse06_ev": 3.46, "above_valence_edge_in_r2scan_ev": 1.47}, {"charges": "+2/+1", "above_valence_edge_in_hse06_ev": 3.94, "below_conduction_edge_in_hse06_ev": 1.8, "above_valence_edge_in_r2scan_ev": 2.95}, {"charges": "+1/0", "above_valence_edge_in_hse06_ev": 4.11, "below_conduction_edge_in_hse06_ev": 1.62, "above_valence_edge_in_r2scan_ev": 3.2, "notes_on_hse06": ["Here neither charge is the lowest anywhere in the gap."]}, {"charges": "0/−1", "above_valence_edge_in_hse06_ev": 3.54, "below_conduction_edge_in_hse06_ev": 2.19, "above_valence_edge_in_r2scan_ev": 2.68, "notes_on_hse06": ["Here neither charge is the lowest anywhere in the gap."]}, {"charges": "−1/−2", "above_valence_edge_in_hse06_ev": 3.34, "below_conduction_edge_in_hse06_ev": 2.39, "above_valence_edge_in_r2scan_ev": 2.6}, {"charges": "−2/−3", "above_valence_edge_in_hse06_ev": 5.0, "below_conduction_edge_in_hse06_ev": 0.73, "above_valence_edge_in_r2scan_ev": 3.88}, {"charges": "−3/−4", "above_valence_edge_in_hse06_ev": 3.95, "below_conduction_edge_in_hse06_ev": 1.78, "above_valence_edge_in_r2scan_ev": 3.18}, {"charges": "+4/+2", "above_valence_edge_in_hse06_ev": 2.51, "below_conduction_edge_in_hse06_ev": 3.22, "above_valence_edge_in_r2scan_ev": 1.64}, {"charges": "+1/−1", "above_valence_edge_in_hse06_ev": 3.82, "below_conduction_edge_in_hse06_ev": 1.91, "above_valence_edge_in_r2scan_ev": 2.94, "notes_on_hse06": ["Here neither charge is the lowest anywhere in the gap."]}, {"charges": "0/−2", "above_valence_edge_in_hse06_ev": 3.44, "below_conduction_edge_in_hse06_ev": 2.29, "above_valence_edge_in_r2scan_ev": 2.64}, {"charges": "−2/−4", "above_valence_edge_in_hse06_ev": 4.47, "below_conduction_edge_in_hse06_ev": 1.26, "above_valence_edge_in_r2scan_ev": 3.53}, {"charges": "+2/−2", "above_valence_edge_in_hse06_ev": 3.73, "below_conduction_edge_in_hse06_ev": 2.0, "above_valence_edge_in_r2scan_ev": 2.86}], "vertical_levels": [{"from_charge": "+3", "to_charge": "+4", "above_valence_edge_in_hse06_ev": 0.19, "below_conduction_edge_in_hse06_ev": 5.54}, {"from_charge": "+3", "to_charge": "+2", "above_valence_edge_in_hse06_ev": 4.62, "below_conduction_edge_in_hse06_ev": 1.11}, {"from_charge": "+2", "to_charge": "+3", "above_valence_edge_in_hse06_ev": 0.07, "below_conduction_edge_in_hse06_ev": 5.66}, {"from_charge": "+1", "to_charge": "+2", "above_valence_edge_in_hse06_ev": 1.71, "below_conduction_edge_in_hse06_ev": 4.02}, {"from_charge": "+1", "to_charge": "0", "above_valence_edge_in_hse06_ev": 5.33, "below_conduction_edge_in_hse06_ev": 0.4}, {"from_charge": "0", "to_charge": "+1", "above_valence_edge_in_hse06_ev": 1.72, "below_conduction_edge_in_hse06_ev": 4.01}, {"from_charge": "−1", "to_charge": "0", "above_valence_edge_in_hse06_ev": 1.18, "below_conduction_edge_in_hse06_ev": 4.55}, {"from_charge": "−1", "to_charge": "−2", "above_valence_edge_in_hse06_ev": 4.74, "below_conduction_edge_in_hse06_ev": 0.99}, {"from_charge": "−2", "to_charge": "−1", "above_valence_edge_in_hse06_ev": 1.81, "below_conduction_edge_in_hse06_ev": 3.92}, {"from_charge": "−3", "to_charge": "−2", "above_valence_edge_in_hse06_ev": 1.68, "below_conduction_edge_in_hse06_ev": 4.05}, {"from_charge": "−3", "to_charge": "−4", "above_valence_edge_in_hse06_ev": 5.38, "below_conduction_edge_in_hse06_ev": 0.35}, {"from_charge": "−4", "to_charge": "−3", "above_valence_edge_in_hse06_ev": 2.64, "below_conduction_edge_in_hse06_ev": 3.09}], "u_by_charge_in_hse06_ev": {"+3": -0.47, "+2": 1.66, "+1": 0.18, "0": -0.57, "−1": -0.19, "−2": 1.65, "−3": -1.05}, "states_in_hse06": [{"charge": "+4", "unpaired_electrons": 0, "lowest_of_the_charges_tried_at_fermi_levels": "below 2.51 eV", "formation_energy_in_r2scan_ev": -3.92, "correction_included_in_hse06_ev": 2.47, "bonds_of_the_added_C": "O at 1.26, O at 1.26, O at 1.31 Å", "unpaired_electrons_tried_in_either_method": [0], "starts": {"HSE06": 1, "r²SCAN": 12}, "largest_force_ev_per_angstrom": 0.024, "relaxed_positions_of_atoms_that_moved_over_0.15_angstrom": {"Al3": [4.15, 5.1, 6.04], "Al5": [4.64, 5.11, 3.05], "Al11": [4.13, 3.13, 10.58], "Al12": [9.78, 3.9, 2.07], "Al14": [7.41, 6.12, 1.77], "Al18": [7.15, 5.96, 5.48], "Al19": [2.49, 6.06, 8.64], "Al25": [1.97, 5.39, 1.07], "Al28": [10.37, 3.87, 5.1], "Hf29": [7.78, 8.55, 7.27], "Hf31": [1.93, 2.21, 1.42], "Hf33": [7.28, 3.46, 10.61], "Hf37": [7.77, 6.69, 9.67], "Hf41": [7.07, 2.82, 6.88], "Hf42": [6.4, 0.14, 5.3], "O43": [5.5, 6.43, 5.88], "O44": [8.19, 4.46, 1.61], "O47": [3.29, 6.16, 7.09], "O52": [10.08, 2.22, 1.57], "O57": [8.07, 6.53, 6.9], "O62": [8.57, 6.6, 4.51], "O63": [2.97, 3.96, 0.76], "O64": [0.76, 4.22, 1.51], "O67": [6.95, 4.77, 8.78], "O68": [1.1, 1.45, 10.53], "O72": [5.42, 4.33, 7.31], "O73": [2.42, 6.17, 10.47], "O75": [0.41, 8.1, 10.66], "O76": [5.54, 1.51, 6.72], "O83": [4.27, 6.31, 1.83], "O85": [1.9, 6.52, 2.47], "O86": [7.66, 8.89, 5.33], "O87": [3.56, 5.62, 4.4], "O92": [7.14, 4.17, 5.34], "O94": [4.78, 5.22, 9.22], "O96": [8.55, 8.56, 9.29], "O98": [5.26, 9.57, 6.33], "O102": [6.54, 5.87, 0.2], "O103": [3.23, 3.47, 6.08], "O109": [8.67, 7.04, 0.67], "O111": [6.39, 5.18, 3.14], "O112": [9.27, 3.81, 3.75], "C113": [5.68, 4.81, 8.45]}}, {"charge": "+3", "unpaired_electrons": 1, "carriers": "on or beside the defect", "formation_energy_in_r2scan_ev": -2.1, "correction_included_in_hse06_ev": 1.37, "bonds_of_the_added_C": "O at 1.33, O at 1.34, O at 1.36 Å", "atoms_with_most_spin": [{"atom": "C113", "spin": 0.58}, {"atom": "O94", "spin": 0.11, "from_the_added_atom_angstrom": 1.3, "bonds": "C at 1.34, Al at 1.91, Hf at 2.25 Å"}], "unpaired_electrons_tried_in_either_method": [1], "starts": {"HSE06": 1, "r²SCAN": 21}, "largest_force_ev_per_angstrom": 0.023, "relaxed_positions_of_atoms_that_moved_over_0.15_angstrom": {"Al1": [2.67, 3.28, 4.34], "Al2": [7.49, 3.86, 3.73], "Al3": [4.14, 5.08, 6.02], "Al5": [4.67, 5.09, 3.02], "Al8": [3.67, 10.32, 3.35], "Al11": [4.24, 3.12, 10.53], "Al12": [9.77, 3.95, 2.04], "Al14": [7.46, 6.16, 1.69], "Al15": [4.9, 1.25, 8.57], "Al17": [2.35, 2.88, 7.57], "Al18": [7.13, 6.01, 5.59], "Al19": [2.36, 5.99, 8.54], "Al20": [3.21, 7.85, 2.3], "Al25": [2.1, 5.33, 1.1], "Al28": [10.34, 3.91, 5.12], "Hf29": [7.57, 8.67, 7.31], "Hf31": [1.79, 2.21, 1.45], "Hf33": [7.31, 3.55, 10.56], "Hf37": [7.75, 6.55, 9.48], "Hf38": [5.27, 1.84, 2.34], "Hf40": [10.05, 4.31, 8.42], "Hf41": [6.97, 2.94, 7.1], "O43": [5.45, 6.46, 5.82], "O44": [8.21, 4.51, 1.54], "O46": [2.23, 9.06, 3.2], "O47": [3.14, 6.16, 6.92], "O49": [5.63, 3.24, 0.85], "O51": [1.59, 4.42, 8.26], "O52": [10.1, 2.25, 1.62], "O56": [5.83, 10.29, 9.16], "O57": [8.01, 6.66, 6.99], "O60": [10.02, 5.07, 6.39], "O63": [2.96, 3.73, 0.71], "O64": [0.84, 4.21, 1.62], "O67": [7.63, 4.64, 8.84], "O70": [9.47, 3.53, 10.22], "O72": [5.25, 4.41, 7.4], "O73": [2.34, 6.05, 10.42], "O76": [5.52, 1.51, 6.83], "O78": [8.03, 10.59, 7.52], "O80": [4.65, 8.9, 2.8], "O82": [3.85, 3.12, 8.62], "O83": [4.17, 6.17, 1.73], "O85": [1.9, 6.54, 2.47], "O86": [7.71, 8.99, 5.34], "O87": [3.56, 5.57, 4.35], "O89": [4.03, 1.39, 10.28], "O92": [7.07, 4.23, 5.45], "O94": [4.85, 4.71, 9.66], "O98": [5.34, 9.53, 6.4], "O100": [6.44, 2.24, 9.12], "O101": [3.34, 0.74, 1.88], "O103": [3.16, 3.44, 6.03], "O105": [3.29, 8.37, 0.61], "O109": [8.67, 7.02, 0.58], "O110": [3.74, 7.34, 9.04], "O111": [6.41, 5.16, 3.12], "O112": [9.25, 3.88, 3.75], "C113": [4.43, 4.34, 8.45]}}, {"charge": "+2", "unpaired_electrons": 0, "carriers": "on or beside the defect", "lowest_of_the_charges_tried_at_fermi_levels": "above 2.51 eV and below 3.73 eV", "formation_energy_in_r2scan_ev": -0.63, "correction_included_in_hse06_ev": 0.69, "bonds_of_the_added_C": "O at 1.40, O at 1.42, O at 1.43, Al at 2.10 Å", "unpaired_electrons_tried_in_either_method": [0, 2], "starts": {"HSE06": 1, "r²SCAN": 33}, "largest_force_ev_per_angstrom": 0.036, "relaxed_positions_of_atoms_that_moved_over_0.15_angstrom": {"Al1": [2.69, 3.38, 4.35], "Al2": [7.45, 3.88, 3.83], "Al3": [4.09, 5.15, 6.06], "Al5": [4.71, 5.07, 3.03], "Al6": [9.68, 1.79, 10.68], "Al11": [4.24, 3.14, 10.54], "Al12": [9.74, 3.92, 2.1], "Al14": [7.5, 6.18, 1.71], "Al15": [4.91, 1.31, 8.58], "Al17": [2.3, 2.93, 7.61], "Al18": [7.1, 6.09, 5.55], "Al19": [2.47, 5.9, 8.5], "Al20": [3.27, 7.8, 2.3], "Al21": [9.7, 8.47, 1.05], "Al23": [1.13, 8.71, 6.86], "Al24": [1.01, 0.82, 4.61], "Al25": [2.02, 5.29, 1.06], "Al27": [3.73, 10.44, 6.35], "Al28": [10.35, 3.91, 5.14], "Hf29": [7.58, 8.71, 7.32], "Hf31": [1.76, 2.17, 1.46], "Hf33": [7.26, 3.57, 10.66], "Hf35": [7.48, 0.0, 10.3], "Hf36": [8.66, 0.83, 2.77], "Hf37": [7.74, 6.61, 9.52], "Hf38": [5.27, 1.83, 2.38], "Hf40": [9.96, 4.26, 8.39], "Hf41": [6.79, 3.31, 7.39], "Hf42": [6.64, 0.24, 5.34], "O43": [5.42, 6.52, 5.8], "O44": [8.24, 4.56, 1.55], "O47": [3.05, 6.32, 6.8], "O49": [5.58, 3.28, 0.93], "O51": [1.43, 4.46, 8.21], "O52": [10.06, 2.22, 1.69], "O55": [4.16, 3.37, 3.28], "O56": [5.89, 10.37, 9.19], "O57": [7.99, 6.69, 6.97], "O58": [5.9, 0.21, 1.24], "O59": [9.01, 0.81, 9.35], "O60": [9.96, 5.07, 6.38], "O61": [0.75, 10.11, 7.94], "O63": [2.93, 3.71, 0.76], "O64": [0.77, 4.18, 1.58], "O65": [8.75, 2.83, 7.37], "O66": [8.88, 10.04, 0.95], "O67": [7.59, 4.66, 8.86], "O69": [7.92, 1.84, 0.56], "O70": [9.39, 3.45, 10.18], "O71": [10.51, 0.27, 3.29], "O72": [5.06, 4.61, 7.53], "O73": [2.35, 6.07, 10.44], "O75": [0.41, 8.15, 10.64], "O76": [5.73, 1.67, 6.85], "O77": [7.06, 2.3, 3.16], "O78": [8.06, 10.63, 7.08], "O79": [8.42, 1.05, 4.94], "O80": [4.7, 8.9, 2.76], "O81": [2.9, 8.93, 6.67], "O82": [3.7, 3.23, 8.72], "O83": [4.27, 6.24, 1.79], "O85": [1.92, 6.49, 2.45], "O86": [7.56, 8.84, 5.3], "O87": [3.54, 5.51, 4.34], "O88": [0.58, 9.86, 5.48], "O89": [3.99, 1.4, 10.31], "O91": [0.29, 2.02, 5.68], "O92": [7.01, 4.27, 5.53], "O94": [4.79, 4.76, 9.8], "O96": [8.48, 8.64, 9.24], "O97": [3.17, 1.0, 7.8], "O98": [5.35, 9.59, 6.47], "O99": [5.03, 0.63, 4.03], "O100": [6.25, 2.43, 9.23], "O101": [3.34, 0.7, 1.91], "O103": [3.12, 3.49, 6.06], "O104": [1.73, 2.13, 3.49], "O105": [3.3, 8.38, 0.63], "O109": [8.69, 7.1, 0.61], "O110": [3.76, 7.41, 9.06], "O111": [6.44, 5.19, 3.17], "O112": [9.22, 3.83, 3.8], "C113": [4.11, 4.59, 8.59]}}, {"charge": "+1", "unpaired_electrons": 1, "carriers": "on or beside the defect", "formation_energy_in_r2scan_ev": 2.32, "correction_included_in_hse06_ev": 0.24, "bonds_of_the_added_C": "O at 1.32, O at 1.37, Al at 1.88, Hf at 2.77 Å", "atoms_with_most_spin": [{"atom": "C113", "spin": 0.54}, {"atom": "O94", "spin": 0.12, "from_the_added_atom_angstrom": 1.3, "bonds": "C at 1.32, Al at 1.99, Hf at 2.15 Å"}], "other_minima": [{"uncorrected_energy_over_this_in_hse06_ev": 0.12, "unpaired_electrons": 1}, {"uncorrected_energy_over_this_in_hse06_ev": 0.68, "unpaired_electrons": 1}], "unpaired_electrons_tried_in_either_method": [1], "starts": {"HSE06": 3, "r²SCAN": 46}, "largest_force_ev_per_angstrom": 0.043, "relaxed_positions_of_atoms_that_moved_over_0.15_angstrom": {"Al8": [3.61, 10.32, 3.39], "Al11": [4.2, 3.09, 10.93], "Al12": [9.62, 4.0, 1.71], "Al19": [2.65, 6.03, 8.67], "Al25": [2.03, 5.35, 1.13], "Hf31": [1.66, 2.22, 1.48], "Hf38": [5.27, 1.86, 2.6], "O46": [2.23, 9.03, 3.23], "O47": [3.4, 6.17, 7.02], "O49": [5.64, 3.24, 1.11], "O52": [10.0, 2.23, 1.55], "O55": [4.08, 3.42, 3.44], "O56": [5.71, 10.37, 9.22], "O63": [2.95, 3.77, 1.07], "O64": [0.69, 4.27, 1.34], "O68": [0.99, 1.36, 10.56], "O73": [2.45, 6.14, 10.55], "O75": [0.4, 8.13, 10.61], "O77": [7.18, 2.23, 3.18], "O80": [4.66, 8.94, 2.9], "O82": [4.31, 3.28, 8.3], "O89": [3.93, 1.52, 10.27], "O94": [4.46, 5.35, 9.16], "O97": [3.16, 1.04, 7.82], "O99": [4.93, 0.66, 4.16], "O101": [3.26, 0.8, 1.95], "O109": [8.69, 6.99, 0.48], "O110": [3.77, 7.7, 9.14], "O112": [9.44, 3.91, 3.46], "C113": [4.63, 4.07, 9.38]}}, {"charge": "0", "unpaired_electrons": 0, "carriers": "on or beside the defect", "formation_energy_in_r2scan_ev": 5.52, "bonds_of_the_added_C": "O at 1.46, O at 1.56, Hf at 2.48, Hf at 2.48 Å", "other_minima": [{"uncorrected_energy_over_this_in_hse06_ev": 0.1, "unpaired_electrons": 0}], "unpaired_electrons_tried_in_either_method": [0, 2], "starts": {"HSE06": 2, "r²SCAN": 43}, "largest_force_ev_per_angstrom": 0.037, "relaxed_positions_of_atoms_that_moved_over_0.15_angstrom": {"Al3": [4.04, 4.93, 6.05], "Al11": [4.26, 3.32, 10.67], "Al12": [9.68, 3.89, 1.82], "Al15": [5.06, 1.31, 8.34], "Al19": [2.61, 5.98, 8.71], "Al25": [1.94, 5.4, 1.08], "Hf31": [1.92, 2.23, 1.39], "Hf41": [6.89, 3.43, 7.29], "O44": [8.07, 4.57, 1.59], "O47": [3.47, 6.12, 7.14], "O49": [5.62, 3.48, 1.07], "O52": [10.07, 2.16, 1.56], "O63": [2.95, 3.98, 0.8], "O64": [0.73, 4.24, 1.49], "O67": [7.73, 4.62, 8.83], "O68": [1.08, 1.35, 10.56], "O72": [5.73, 4.75, 6.24], "O73": [2.32, 6.25, 10.53], "O76": [5.74, 1.8, 6.74], "O79": [8.22, 1.2, 5.43], "O82": [4.12, 2.9, 8.81], "O85": [1.96, 6.49, 2.5], "O87": [3.58, 5.7, 4.49], "O94": [4.34, 5.05, 9.51], "C113": [5.22, 4.0, 9.03]}}, {"charge": "−1", "unpaired_electrons": 1, "carriers": "on or beside the defect", "formation_energy_in_r2scan_ev": 8.2, "correction_included_in_hse06_ev": -0.01, "bonds_of_the_added_C": "O at 1.37, Al at 1.90, Al at 2.10, Hf at 2.27 Å", "atoms_with_most_spin": [{"atom": "C113", "spin": 0.58}, {"atom": "O72", "spin": 0.15, "from_the_added_atom_angstrom": 1.4, "bonds": "C at 1.37, Al at 1.87, Hf at 2.24 Å"}], "other_minima": [{"uncorrected_energy_over_this_in_hse06_ev": 0.12, "unpaired_electrons": 1}, {"uncorrected_energy_over_this_in_hse06_ev": 1.91, "unpaired_electrons": 1, "carriers": "some trapped elsewhere in the film"}], "unpaired_electrons_tried_in_either_method": [1, 3], "starts": {"HSE06": 3, "r²SCAN": 34}, "largest_force_ev_per_angstrom": 0.011, "relaxed_positions_of_atoms_that_moved_over_0.15_angstrom": {"Al2": [7.44, 3.66, 3.92], "Al3": [3.89, 4.9, 6.01], "Al11": [4.13, 3.44, 10.45], "Al12": [9.68, 3.8, 1.9], "Al14": [7.42, 6.08, 1.69], "Al18": [7.25, 5.84, 5.8], "Al25": [1.87, 5.38, 1.1], "Al26": [1.7, 6.02, 4.16], "Hf31": [1.93, 2.22, 1.34], "Hf37": [7.76, 6.48, 9.47], "O43": [6.04, 7.15, 6.03], "O44": [8.21, 4.51, 1.34], "O52": [10.07, 2.11, 1.5], "O57": [8.22, 6.47, 7.2], "O63": [2.88, 3.97, 0.75], "O64": [0.7, 4.18, 1.53], "O68": [1.1, 1.35, 10.51], "O70": [9.45, 3.48, 10.11], "O72": [6.01, 3.32, 5.07], "O83": [4.3, 6.33, 1.98], "O85": [1.86, 6.52, 2.48], "O87": [3.46, 5.74, 4.48], "O92": [8.19, 4.27, 5.53], "O94": [4.26, 5.11, 9.74], "O103": [2.95, 3.37, 6.06], "O109": [8.64, 7.0, 0.6], "O111": [6.46, 5.05, 3.17], "O112": [9.22, 3.63, 3.55], "C113": [5.71, 4.42, 5.83]}}, {"charge": "−2", "unpaired_electrons": 0, "carriers": "on or beside the defect", "lowest_of_the_charges_tried_at_fermi_levels": "above 3.73 eV and below 4.47 eV", "formation_energy_in_r2scan_ev": 10.8, "correction_included_in_hse06_ev": 0.25, "bonds_of_the_added_C": "O at 1.46, Al at 1.87, Al at 1.99, Hf at 2.32, Al at 2.36 Å", "unpaired_electrons_tried_in_either_method": [0, 2], "starts": {"HSE06": 1, "r²SCAN": 33}, "largest_force_ev_per_angstrom": 0.027, "relaxed_positions_of_atoms_that_moved_over_0.15_angstrom": {"Al2": [7.49, 3.68, 3.86], "Al3": [3.96, 4.85, 6.06], "Al5": [4.84, 5.17, 3.5], "Al11": [4.14, 3.42, 10.46], "Al12": [9.69, 3.8, 1.85], "Al14": [7.43, 6.07, 1.67], "Al18": [7.2, 5.88, 5.7], "Al25": [1.91, 5.36, 1.14], "Hf31": [1.94, 2.21, 1.34], "Hf33": [7.3, 3.47, 10.42], "Hf41": [7.02, 3.11, 6.91], "O43": [6.05, 7.25, 6.04], "O44": [8.26, 4.52, 1.24], "O49": [5.65, 3.35, 0.66], "O52": [10.1, 2.1, 1.47], "O63": [2.93, 3.95, 0.81], "O64": [0.72, 4.17, 1.5], "O68": [1.11, 1.34, 10.48], "O70": [9.46, 3.46, 10.06], "O72": [6.13, 3.26, 4.98], "O77": [7.1, 2.19, 2.85], "O83": [4.37, 6.33, 2.11], "O85": [1.87, 6.51, 2.51], "O87": [3.42, 5.78, 4.59], "O92": [8.24, 4.3, 5.48], "O103": [2.95, 3.36, 6.07], "O109": [8.64, 7.02, 0.57], "O111": [6.58, 5.04, 3.02], "C113": [5.74, 4.53, 5.59]}}, {"charge": "−3", "unpaired_electrons": 1, "carriers": "on or beside the defect", "formation_energy_in_r2scan_ev": 14.68, "correction_included_in_hse06_ev": 0.47, "bonds_of_the_added_C": "Al at 1.87, Al at 2.04, Hf at 2.22, Hf at 2.49 Å", "atoms_with_most_spin": [{"atom": "C113", "spin": 0.71}], "other_minima": [{"uncorrected_energy_over_this_in_hse06_ev": 0.25, "unpaired_electrons": 1}], "unpaired_electrons_tried_in_either_method": [1], "starts": {"HSE06": 2, "r²SCAN": 32}, "largest_force_ev_per_angstrom": 0.019, "relaxed_positions_of_atoms_that_moved_over_0.15_angstrom": {"Al2": [7.28, 3.82, 3.78], "Al3": [3.96, 4.74, 6.07], "Al5": [4.82, 4.99, 3.12], "Al11": [4.11, 3.42, 10.44], "Al12": [9.7, 3.85, 2.04], "Al14": [7.49, 6.2, 1.67], "Al18": [7.13, 6.05, 5.81], "Al23": [1.22, 8.67, 6.83], "Al25": [1.87, 5.36, 1.07], "Hf31": [1.99, 2.25, 1.43], "Hf33": [7.3, 3.54, 10.57], "Hf34": [4.66, 7.34, 7.17], "Hf38": [5.13, 2.04, 2.36], "Hf41": [6.94, 3.32, 7.17], "O43": [6.16, 7.55, 5.8], "O44": [8.28, 4.58, 1.36], "O47": [3.15, 5.95, 7.08], "O52": [10.08, 2.17, 1.57], "O53": [0.81, 7.11, 5.01], "O55": [3.42, 3.33, 2.78], "O57": [8.18, 6.63, 7.17], "O62": [8.54, 6.82, 4.72], "O63": [2.67, 3.94, 0.43], "O64": [0.73, 4.23, 1.72], "O67": [7.51, 4.63, 8.88], "O70": [9.53, 3.52, 10.15], "O71": [10.17, 0.21, 3.32], "O72": [5.46, 3.49, 3.92], "O74": [7.2, 7.76, 2.48], "O77": [7.22, 2.22, 2.88], "O81": [3.05, 8.65, 6.56], "O83": [4.33, 6.25, 1.89], "O85": [1.95, 6.48, 2.49], "O86": [8.03, 9.33, 5.32], "O87": [3.59, 5.51, 4.44], "O88": [0.62, 9.7, 5.38], "O92": [7.59, 4.33, 5.47], "O94": [4.26, 5.09, 9.71], "O98": [5.43, 9.87, 6.45], "O103": [3.0, 3.23, 6.02], "O104": [1.5, 1.92, 3.48], "O109": [8.71, 7.05, 0.52], "O111": [6.61, 5.37, 3.05], "O112": [9.17, 3.82, 3.69], "C113": [5.64, 5.08, 6.81]}}, {"charge": "−4", "unpaired_electrons": 0, "carriers": "on or beside the defect", "lowest_of_the_charges_tried_at_fermi_levels": "above 4.47 eV", "formation_energy_in_r2scan_ev": 17.86, "correction_included_in_hse06_ev": 1.14, "bonds_of_the_added_C": "Al at 1.85, Al at 1.97, Hf at 2.11, Hf at 2.26 Å", "unpaired_electrons_tried_in_either_method": [0], "starts": {"HSE06": 1, "r²SCAN": 18}, "largest_force_ev_per_angstrom": 0.033, "relaxed_positions_of_atoms_that_moved_over_0.15_angstrom": {"Al1": [2.39, 3.16, 4.3], "Al2": [7.3, 3.8, 3.78], "Al3": [3.98, 4.73, 6.08], "Al5": [4.81, 4.98, 3.16], "Al11": [4.13, 3.4, 10.42], "Al12": [9.71, 3.84, 1.98], "Al14": [7.49, 6.2, 1.67], "Al18": [7.1, 6.04, 5.74], "Al23": [1.25, 8.67, 6.82], "Al25": [1.89, 5.35, 1.08], "Al27": [3.72, 10.23, 6.36], "Hf29": [7.46, 8.66, 7.12], "Hf31": [2.0, 2.24, 1.43], "Hf33": [7.3, 3.55, 10.56], "Hf34": [4.69, 7.19, 7.2], "Hf37": [7.79, 6.61, 9.42], "Hf38": [5.12, 2.04, 2.37], "Hf41": [6.86, 3.52, 7.19], "Hf42": [6.5, 0.43, 5.33], "O43": [6.13, 7.6, 5.82], "O44": [8.29, 4.6, 1.34], "O45": [10.0, 8.26, 7.04], "O47": [3.08, 5.9, 7.08], "O52": [10.09, 2.16, 1.54], "O53": [0.79, 7.15, 4.99], "O55": [3.42, 3.34, 2.81], "O57": [8.15, 6.69, 7.13], "O63": [2.7, 3.93, 0.45], "O64": [0.75, 4.22, 1.7], "O67": [7.58, 4.67, 8.89], "O68": [1.14, 1.29, 10.55], "O70": [9.53, 3.52, 10.15], "O71": [10.2, 0.21, 3.31], "O72": [5.49, 3.48, 3.93], "O74": [7.18, 7.76, 2.48], "O76": [5.69, 1.91, 6.69], "O77": [7.21, 2.21, 2.86], "O78": [7.92, 10.62, 7.56], "O79": [8.16, 1.41, 5.53], "O81": [3.07, 8.62, 6.54], "O83": [4.34, 6.25, 1.91], "O85": [1.94, 6.47, 2.49], "O86": [8.02, 9.28, 5.32], "O87": [3.53, 5.47, 4.43], "O88": [0.62, 9.73, 5.38], "O92": [7.82, 4.28, 5.47], "O94": [4.24, 5.08, 9.73], "O98": [5.48, 9.96, 6.48], "O100": [6.55, 2.28, 9.07], "O103": [2.99, 3.23, 6.02], "O104": [1.52, 1.91, 3.46], "O110": [3.74, 7.43, 9.13], "O111": [6.62, 5.37, 3.08], "O112": [9.16, 3.76, 3.61], "C113": [5.63, 5.19, 6.75]}}]}